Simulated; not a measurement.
{"formula": "AgCuZnGeTe4", "space_group": "I-4", "property": "a calculation that gave no result", "of": {"calculation": "G₀W₀", "settings": {"start": "HSE06"}}, "method": {"name": "G₀W₀, for the crystal as relaxed in r²SCAN+rVV10", "program": "dft"}, "notes": ["The remaining notes are on the crystal's structure and ground state.", "The ground state's two gaps alone don't show whether spin–orbit coupling has inverted the bands.", "r²SCAN+rVV10 puts Cu's and Ag's filled d levels too high, so such a compound's gap is typically 0.6 to 1.1 eV too narrow, and can close."], "structure": {"cell": {"a": 6.098, "c": 12.204}, "sites": [["Ag", "2a", 0, 0, 0], ["Cu", "2b", 0, 0, 0.5], ["Zn", "2c", 0, 0.5, 0.25], ["Ge", "2d", 0, 0.5, 0.75], ["Te", "8g", 0.2345, 0.2393, 0.6236]], "relaxed_in": "r²SCAN+rVV10", "starting_structure": "a calculated one from the Open Quantum Materials Database"}, "ground_state": {"method": "r²SCAN+rVV10", "program": "dft", "energy_above_hull_meV_per_atom": 25, "magnetic_order": "none"}, "notes_on_the_results": {"notes": ["The basis couldn't be extrapolated, since the starting functional has too narrow a gap, or doesn't converge, on the coarser k-meshes to which we limit that step. It counts as no value, but on 64 k-points and with nothing extrapolated, the gap was 0.37 eV at the start and 0.37 in G₀W₀."]}, "run_times": {"this_calculation": ["G₀W₀@HSE06 quasiparticle energies with their ground state (8 atoms, 32 k-points, 579 bands, 100 eV screening cutoff): 35 s on 16 vCPUs (AMD EPYC).", "G₀W₀@HSE06 quasiparticle energies with their ground state (8 atoms, 4×4×4 k-mesh, 579 bands, 100 eV screening cutoff): 41 s on 60 vCPUs (AMD EPYC).", "G₀W₀@HSE06 quasiparticle energies with their ground state (8 atoms, 4 k-points, 579 bands, 100 eV screening cutoff): 38 s on 4 vCPUs (Intel Xeon).", "Together these used 53 vCPU-minutes."]}}